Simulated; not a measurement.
{"material": "amorphous SiO₂/largely crystalline HfO₂ with an oxide layer of 75% Mo and 25% Ge", "family": "dipole layers between amorphous silica and largely crystalline hafnia", "design": {"dopant": "Ge", "codopant": "Mo", "share": 75}, "added_cations_1e14_per_cm2": {"Ge": 1.81, "Mo": 5.44}, "method": "Learned potentials made this structure. NEP89 quenched the two films, and PET-MAD relaxed them, and then, with every mass set to 25 u, melted the middle of the stack at 5000 K, held it at 3200 K for 4.5 ps, cooled it to 1400 K in 9 ps and then to 100 K, and relaxed it. r²SCAN at 500 eV (PAW, Γ point, dipole correction) then relaxed it for up to 12 steps, towards 0.12 eV/Å. Atoms tagged 0 stayed where the potentials put them, and those tagged 2 moved as one body. The undoped stacks' and crystalline oxides' values were calculated beforehand in the DFT code, with the same PAW files. A threshold shift is the vacuum step of a blank, which is the same stack with a layer of HfO₂, less this stack's.", "check_against_measurements": "This method missed its check: for six elements, differences between mean shifts were 0.32 V off, where 0.25 was allowed and predicting no change gives 0.44. That supports a large change's direction, and not its size. The other quantities are unchecked. No measured shift was compared for Ge. No measured shift was compared for Mo.", "limits": "There is no silicon channel, gate metal or fixed charge, and the layer was put at the interface by hand. The potentials have no explicit long-range electrostatics. PET-MAD's energies favour large dipoles more than r²SCAN's do, so it probably exaggerates differences between layers. The slab's free faces can set its gap. The melt's height is fixed by an assumed volume for each oxide, which the added thickness mostly repeats.", "note": "This is one small glass. Its step scatters from glass to glass by 0.6 to 1.2 V, depending on the layer, so only the mean of many is a prediction. A state's shares are as the DFT code divides it among the atoms, and another division would give other shares.", "zero_of_the_shifts": "The blank only adds HfO₂ to HfO₂, which should shift nothing, yet its vacuum step lies 0.26 ± 0.05 V from that of the stack with no layer, for an unknown cause. So the zero of these shifts is unsure by about that much, and those from the blank were mostly more negative than the measured ones. This layer's mean shift is negative from the blank and positive from the stack with no layer, so the calculation doesn't show which way it moves a threshold.", "threshold_shift_of_all_cells_V": {"mean": -0.179, "standard_error": 0.084, "cells": 123, "mean_from_the_stack_with_no_layer": 0.086}, "r2SCAN": {"vacuum_step_hafnia_less_silica_eV": -2.37, "slab_gap_eV": 2.001, "highest_filled_state_shares": {"Si": 0.01, "O": 0.97, "Hf": 0.0, "Mo": 0.02, "Ge": 0.0}, "lowest_empty_state_shares": {"Si": 0.0, "O": 0.37, "Hf": 0.05, "Mo": 0.58, "Ge": 0.0}, "threshold_shift_V": 1.123, "largest_force_left_eV_per_angstrom": 0.083, "dopants": {"Ge": {"effective_coordination_number": 4.4, "oxygen_bond_angstrom": 1.785, "share_of_its_oxygens_on_Si": 0.56, "share_of_its_oxygens_on_Hf": 0.22}, "Mo": {"effective_coordination_number": 3.78, "oxygen_bond_angstrom": 1.774, "share_of_its_oxygens_on_Si": 0.16, "share_of_its_oxygens_on_Hf": 0.48}}, "Si_O_Si_bridges": 43, "oxygens_on_one_Si": 10, "O_O_bonds": 0}, "structure_from_the_learned_potentials": {"cell_angstrom": [10.5, 10.5, 30.0], "elements": "Si O O O O O O Si O Si O O Si O Si Si O O O O O O O Si O Si Si Si O Si O O Si O Si O O O Si Si O O O O O O Si Si O O O O O O Si Si O O O O O Si Si O O O O Si O Si O Si Hf O O Hf O O Hf Hf Hf O O Hf O O Hf O O O O O O Hf Hf O O Hf O O O O O O O O Hf O O Hf O O Hf Hf O O Hf O O O O O O Hf O Hf O O O Hf O O O Hf Hf Hf Hf O O O O O Hf Hf O O O Mo O O O O O O Mo Ge Mo O O O O O Mo Mo Mo O O O O O O Ge O O", "tags": "111010101010111010011001010101100011111010010110000111001101001101000001211112221112221121212212111211121112221221221211222121111212212121212222111111111111111111111111111111", "positions_angstrom": [[7.189, 4.126, 11.723], [2.664, 9.869, 11.342], [10.205, 6.55, 13.291], [4.388, 4.452, 5.994], [1.868, 7.196, 11.788], [7.135, 4.186, 5.927], [1.419, 3.17, 9.644], [8.097, 5.47, 6.303], [5.744, 4.79, 11.717], [2.338, 1.19, 5.738], [6.299, 1.131, 9.741], [5.652, 2.505, 7.371], [5.702, 7.528, 9.571], [7.086, 6.675, 9.681], [0.582, 6.133, 12.001], [0.326, 8.301, 8.363], [8.247, 7.784, 11.905], [5.387, 7.601, 7.972], [7.51, 8.94, 6.905], [6.079, 0.194, 12.202], [4.2, 6.23, 13.122], [2.685, 3.723, 7.706], [7.8, 0.941, 7.496], [1.997, 3.617, 11.118], [9.202, 10.196, 5.35], [6.431, 1.441, 13.159], [0.176, 9.542, 5.681], [4.393, 5.642, 11.604], [9.549, 5.746, 5.602], [2.376, 0.871, 10.739], [10.149, 6.474, 10.704], [5.148, 8.707, 5.71], [6.307, 1.23, 8.143], [0.181, 9.492, 7.295], [1.626, 8.626, 11.014], [8.561, 6.269, 15.131], [9.421, 8.354, 9.213], [4.56, 6.806, 10.467], [7.349, 5.217, 9.02], [5.132, 10.328, 5.966], [7.031, 2.606, 12.256], [1.743, 5.409, 5.766], [5.978, 4.854, 8.208], [3.311, 4.565, 11.071], [0.517, 6.892, 7.573], [3.247, 1.428, 9.459], [5.242, 6.605, 14.325], [0.481, 6.482, 5.999], [0.49, 7.967, 5.213], [2.345, 2.781, 5.281], [3.814, 0.568, 5.421], [5.905, 9.018, 10.154], [1.587, 8.435, 9.386], [9.14, 2.078, 9.757], [2.765, 4.144, 6.136], [6.256, 7.944, 6.641], [7.699, 4.173, 10.184], [6.667, 7.023, 13.71], [8.501, 5.274, 7.878], [2.344, 2.132, 11.795], [6.557, 0.323, 5.303], [7.849, 10.387, 6.234], [6.6, 10.343, 10.708], [0.062, 9.022, 11.427], [1.267, 0.123, 5.109], [0.903, 0.624, 10.053], [5.297, 0.058, 7.592], [2.272, 2.344, 8.452], [1.971, 1.234, 7.322], [5.749, 4.013, 6.817], [7.004, 6.656, 6.022], [9.42, 7.947, 10.806], [10.031, 2.256, 24.456], [7.108, 2.24, 19.293], [9.667, 2.315, 19.254], [0.616, 5.677, 20.756], [9.889, 0.477, 20.983], [3.633, 4.005, 24.882], [2.191, 7.504, 23.361], [4.782, 5.754, 24.449], [5.892, 5.307, 17.348], [4.601, 7.902, 15.17], [4.268, 8.891, 18.0], [10.029, 5.756, 24.464], [6.031, 5.754, 22.864], [6.073, 0.503, 24.83], [0.638, 2.305, 20.761], [1.933, 3.971, 21.243], [8.881, 7.507, 24.891], [7.242, 7.416, 21.22], [8.885, 0.512, 24.891], [1.792, 2.877, 18.965], [8.882, 4.004, 24.886], [4.78, 9.251, 24.454], [0.742, 9.394, 20.797], [0.781, 9.249, 22.879], [7.178, 0.546, 21.232], [8.465, 3.945, 19.646], [7.146, 5.729, 19.311], [0.824, 4.007, 24.829], [2.128, 5.563, 19.3], [0.967, 4.555, 11.951], [3.964, 2.139, 19.614], [3.309, 9.252, 23.067], [7.497, 9.224, 19.338], [1.883, 0.653, 21.227], [3.114, 7.443, 19.322], [8.56, 2.257, 23.067], [0.825, 0.506, 24.829], [7.446, 7.506, 23.357], [6.423, 7.228, 17.215], [3.633, 7.504, 24.881], [10.032, 9.255, 24.466], [5.75, 5.863, 20.736], [8.559, 9.258, 23.08], [3.305, 5.754, 23.066], [8.533, 0.604, 19.506], [0.788, 2.255, 22.873], [4.7, 7.684, 20.716], [1.697, 0.111, 17.437], [0.779, 5.759, 22.877], [3.312, 2.253, 23.072], [6.074, 4.011, 24.829], [5.728, 2.174, 20.715], [3.634, 0.502, 24.885], [6.077, 9.206, 20.801], [7.101, 3.977, 21.215], [2.641, 2.909, 15.173], [10.004, 7.588, 20.777], [7.447, 0.507, 23.363], [1.975, 7.394, 21.139], [8.558, 5.757, 23.076], [6.073, 7.5, 24.825], [8.543, 7.406, 19.468], [7.444, 4.007, 23.357], [3.454, 0.338, 18.658], [4.78, 2.254, 24.462], [4.133, 3.924, 17.709], [6.034, 2.26, 22.879], [10.1, 9.538, 18.93], [0.823, 7.506, 24.839], [6.034, 9.25, 22.872], [2.195, 4.004, 23.356], [2.196, 0.503, 23.358], [7.928, 4.582, 17.306], [4.613, 6.027, 18.859], [2.698, 0.256, 14.534], [9.217, 5.82, 16.689], [8.551, 0.667, 17.271], [9.692, 5.568, 19.203], [10.485, 9.165, 15.85], [8.187, 4.888, 12.709], [6.487, 2.316, 16.539], [0.213, 5.111, 16.47], [3.226, 3.93, 19.212], [8.362, 6.558, 13.237], [3.604, 1.526, 15.169], [5.15, 1.796, 14.075], [7.615, 1.017, 14.287], [9.297, 7.462, 17.534], [1.718, 7.707, 17.644], [6.22, 9.934, 16.274], [7.273, 0.893, 16.093], [0.68, 9.149, 17.375], [9.684, 0.861, 10.77], [2.345, 9.338, 19.568], [4.072, 1.061, 16.911], [4.621, 4.124, 20.616], [9.807, 1.544, 12.307], [4.923, 0.134, 20.124], [9.882, 3.995, 21.129], [5.315, 8.446, 16.659], [8.209, 10.158, 10.761], [5.361, 5.427, 15.474]]}, "structure_after_r2SCAN": {"cell_angstrom": [10.5, 10.5, 30.0], "elements": "Si O O O O O O Si O Si O O Si O Si Si O O O O O O O Si O Si Si Si O Si O O Si O Si O O O Si Si O O O O O O Si Si O O O O O O Si Si O O O O O Si Si O O O O Si O Si O Si Hf O O Hf O O Hf Hf Hf O O Hf O O Hf O O O O O O Hf Hf O O Hf O O O O O O O O Hf O O Hf O O Hf Hf O O Hf O O O O O O Hf O Hf O O O Hf O O O Hf Hf Hf Hf O O O O O Hf Hf O O O Mo O O O O O O Mo Ge Mo O O O O O Mo Mo Mo O O O O O O Ge O O", "tags": "111010101010111010011001010101100011111010010110000111001101001101000001211112221112221121212212111211121112221221221211222121111212212121212222111111111111111111111111111111", "positions_angstrom": [[7.181, 4.11, 11.677], [2.678, 9.866, 11.333], [10.208, 6.528, 13.289], [4.388, 4.452, 5.994], [1.872, 7.203, 11.793], [7.135, 4.186, 5.927], [1.406, 3.162, 9.64], [8.097, 5.47, 6.303], [5.751, 4.804, 11.672], [2.338, 1.19, 5.738], [6.31, 1.125, 9.741], [5.652, 2.505, 7.371], [5.709, 7.518, 9.554], [7.089, 6.661, 9.688], [0.599, 6.13, 11.997], [0.326, 8.301, 8.363], [8.256, 7.753, 11.894], [5.387, 7.601, 7.972], [7.51, 8.94, 6.905], [6.003, 0.174, 12.16], [4.202, 6.245, 13.04], [2.685, 3.723, 7.706], [7.8, 0.941, 7.496], [1.999, 3.609, 11.103], [9.202, 10.196, 5.35], [6.334, 1.44, 13.085], [0.176, 9.542, 5.681], [4.391, 5.631, 11.536], [9.549, 5.746, 5.602], [2.382, 0.865, 10.723], [10.164, 6.471, 10.705], [5.148, 8.707, 5.71], [6.307, 1.23, 8.143], [0.181, 9.492, 7.295], [1.635, 8.628, 11.012], [8.587, 6.08, 15.084], [9.426, 8.36, 9.221], [4.543, 6.798, 10.416], [7.35, 5.211, 9.008], [5.132, 10.328, 5.966], [6.973, 2.598, 12.213], [1.743, 5.409, 5.766], [5.978, 4.854, 8.208], [3.317, 4.545, 11.023], [0.517, 6.892, 7.573], [3.258, 1.436, 9.455], [5.24, 6.619, 14.228], [0.481, 6.482, 5.999], [0.49, 7.967, 5.213], [2.345, 2.781, 5.281], [3.814, 0.568, 5.421], [5.914, 9.001, 10.14], [1.587, 8.43, 9.389], [9.122, 2.045, 9.846], [2.765, 4.144, 6.136], [6.256, 7.944, 6.641], [7.706, 4.147, 10.152], [6.707, 7.018, 13.722], [8.501, 5.274, 7.878], [2.36, 2.129, 11.783], [6.557, 0.323, 5.303], [7.849, 10.387, 6.234], [6.6, 10.327, 10.688], [0.067, 9.022, 11.429], [1.267, 0.123, 5.109], [0.906, 0.616, 10.059], [5.297, 0.058, 7.592], [2.272, 2.344, 8.452], [1.971, 1.234, 7.322], [5.749, 4.013, 6.817], [7.004, 6.656, 6.022], [9.429, 7.942, 10.802], [9.845, 2.277, 24.249], [6.936, 2.255, 19.112], [9.507, 2.322, 19.077], [0.459, 5.692, 20.547], [9.728, 0.482, 20.795], [3.447, 4.026, 24.676], [2.005, 7.525, 23.154], [4.596, 5.774, 24.242], [5.832, 5.278, 17.206], [4.575, 7.909, 15.053], [4.135, 8.891, 17.853], [9.843, 5.776, 24.258], [5.845, 5.775, 22.657], [5.887, 0.524, 24.624], [0.482, 2.324, 20.552], [1.764, 3.989, 21.044], [8.695, 7.528, 24.685], [7.077, 7.452, 21.014], [8.699, 0.533, 24.684], [1.626, 2.911, 18.755], [8.696, 4.025, 24.68], [4.594, 9.272, 24.248], [0.565, 9.391, 20.585], [0.595, 9.27, 22.673], [7.005, 0.553, 21.035], [8.302, 3.948, 19.46], [7.017, 5.751, 19.142], [0.638, 4.028, 24.622], [1.988, 5.583, 19.104], [0.99, 4.555, 11.952], [3.798, 2.157, 19.406], [3.123, 9.273, 22.86], [7.308, 9.25, 19.126], [1.72, 0.68, 21.005], [2.969, 7.452, 19.112], [8.374, 2.278, 22.86], [0.639, 0.526, 24.622], [7.26, 7.527, 23.151], [6.351, 7.231, 17.124], [3.447, 7.524, 24.675], [9.846, 9.276, 24.26], [5.594, 5.884, 20.534], [8.373, 9.279, 22.873], [3.119, 5.775, 22.859], [8.375, 0.612, 19.323], [0.602, 2.275, 22.667], [4.531, 7.697, 20.525], [1.469, 0.102, 17.301], [0.593, 5.779, 22.671], [3.126, 2.274, 22.866], [5.888, 4.031, 24.623], [5.548, 2.184, 20.514], [3.448, 0.523, 24.679], [5.896, 9.223, 20.591], [6.923, 3.995, 21.019], [2.454, 2.918, 14.949], [9.827, 7.59, 20.581], [7.261, 0.528, 23.156], [1.801, 7.402, 20.941], [8.372, 5.778, 22.87], [5.887, 7.521, 24.618], [8.394, 7.47, 19.236], [7.258, 4.028, 23.151], [3.261, 0.351, 18.474], [4.594, 2.275, 24.255], [3.98, 3.954, 17.5], [5.848, 2.281, 22.672], [9.896, 9.497, 18.76], [0.637, 7.527, 24.632], [5.848, 9.271, 22.666], [2.009, 4.024, 23.15], [2.01, 0.524, 23.152], [7.865, 4.5, 17.229], [4.486, 6.035, 18.665], [2.505, 0.275, 14.315], [9.228, 5.711, 16.655], [8.418, 0.708, 17.134], [9.55, 5.577, 18.983], [10.357, 9.176, 15.622], [8.182, 4.849, 12.678], [6.312, 2.386, 16.437], [0.225, 4.999, 16.44], [3.074, 3.946, 18.992], [8.374, 6.514, 13.196], [3.41, 1.535, 14.964], [5.04, 1.788, 13.986], [7.504, 1.025, 14.225], [9.273, 7.449, 17.35], [1.607, 7.729, 17.407], [6.056, 9.998, 16.23], [7.101, 0.957, 16.002], [0.488, 9.115, 17.172], [9.7, 0.82, 10.829], [2.18, 9.33, 19.395], [3.836, 1.076, 16.725], [4.457, 4.14, 20.405], [9.875, 1.496, 12.364], [4.747, 0.157, 19.933], [9.722, 4.023, 20.926], [5.245, 8.451, 16.554], [8.201, 10.134, 10.816], [5.321, 5.419, 15.36]]}, "run_times": ["melt and quench of 2 cells with the learned potential PET-MAD, 64 runs (174 atoms): 3,781 to 7,024 s each on 4 vCPUs (AMD EPYC, Intel Xeon).", "r²SCAN relaxation, 128 runs (174 atoms): 132 to 1,080 s each on 16 vCPUs (AMD EPYC, Intel Xeon).", "HSE06 single point, 3 runs (174 atoms): 662 to 1,084 s each on 16 vCPUs (AMD EPYC, Intel Xeon)."]}